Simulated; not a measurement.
{"formula": "HfSnSe3", "space_group": "Pnma", "property": "electronic permittivity and Born charges", "method": {"name": "HSE06 perturbation theory, with the ions held, on the structure from r²SCAN+rVV10", "program": "dft", "known_error": "In our tests of HSE06 on 19 crystals without moments, the electronic permittivity was typically 2% from the measured one, and at worst 35% too low."}, "notes": ["The structure's stability wasn't tested in HSE06.", "The values leave out spin–orbit coupling."], "caution": "Some of these results are doubtful; see the notes after them.", "values": {"electronic_permittivity": null, "refractive_index": null, "principal_refractive_indices": null, "birefringence": null, "reflectance_below_the_gap": null, "electronic_polarisability_Å3_per_formula_unit": null, "electronic_permittivity_tensor": null, "born_charges_e": null}, "structure": {"cell": {"a": 9.642, "b": 3.829, "c": 14.541}, "sites": [["Hf", "4c", 0.1577, 0.25, 0.0504], ["Sn", "4c", 0.0502, 0.25, 0.6664], ["Se", "4c", 0.0175, 0.25, 0.8912], ["Se", "4c", 0.1723, 0.25, 0.4906], ["Se", "4c", 0.2646, 0.25, 0.218]], "relaxed_in": "r²SCAN+rVV10", "starting_structure": "a calculated one from the Alexandria database"}, "ground_state": {"method": "r²SCAN+rVV10", "program": "dft", "energy_above_hull_meV_per_atom": 1, "magnetic_order": "none"}, "notes_on_the_results": {"notes": ["Those differ slightly, which adds to the error of any difference between the runs, and can by itself fail a check.", "The numbers that follow are only as calculated, and are too unsure to count as results. The response to a field didn't converge with the k-points of our usual mesh, and no finer one was run.", "Electronic permittivity ε∞, with the ions held: 8.04 along a, 9.29 along b and 7.51 along c, with a mean of 8.28. Well below the gap and above the vibrations, the mean gives a refractive index of 2.878, and the birefringence is 0.308.", "Born charges in e, as means over directions: Hf +4.70 (principal values +2.11, +5.32 and +6.65), Sn +2.70 (principal values +2.20, +2.81 and +3.09), Se1 −2.73 (principal values −3.26, −2.96 and −1.95), Se2 −2.54 (principal values −3.65, −2.34 and −1.62), Se3 −2.13 (principal values −2.55, −2.48 and −1.37).", "Where the gap without exact exchange is narrow or closed, as it is here, HSE06's electronic permittivity can be far off.", "The remaining notes are on the crystal's structure and ground state.", "At its size, the gap in r²SCAN+rVV10 is typically 20 to 40% too narrow, by our tests, and can be under half the real one."]}, "run_times": {"this_property": ["HSE06 single point (20 atoms, 16 k-points): 24 s on 16 vCPUs (AMD EPYC).", "HSE06 DFPT permittivity and Born charges with their ground state (20 atoms, 16 k-points): 20 min on 32 vCPUs (AMD EPYC).", "r²SCAN DFPT permittivity and Born charges with their ground state (20 atoms, 16 k-points): 3.4 min on 16 vCPUs (AMD EPYC).", "r²SCAN DFPT permittivity and Born charges with their ground state (20 atoms, 48 k-points, 240-point k-mesh for the density and further k-points of its own for the field's response): 19 min on 16 vCPUs (Intel Xeon).", "Together these used 17 vCPU-hours."]}}